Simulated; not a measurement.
{"formula": "Cs2AgBiCl6", "space_group": "Fm-3m", "property": "phonon spectrum", "method": {"name": "harmonic phonons by finite displacements in r²SCAN+rVV10", "program": "The DFT code for the forces and phonopy 4.13 for the interpolation, with our own scripts for the force constants and sums", "known_error": "In our tests of r²SCAN on insulators without moments, the highest optical frequency at Γ, without any longitudinal shift, was typically 1.3% from the measured one (91 crystals) and the entropy at 298 K 1.2% (62), with nine in ten within about 6 and 4%, but one soft polar mode was 30% too low."}, "notes": ["The force constants are from frozen waves at 6 distinct wavevectors, on a superlattice that is at least 21 Å across.", "The LO–TO splitting is from Born charges and ε∞ found by perturbation theory with r²SCAN.", "The sums over the modes are given whether or not the crystal survives to each temperature, and leave out anharmonicity and thermal expansion.", "An instability between the calculated wavevectors could be missed, as could a weak one to a uniform strain.", "The Debye temperature is that of a Debye spectrum with the same mean frequency, and can lie far from the usual one, which rests on the sound waves.", "The dispersion's lines are in the reciprocal axes of the conventional cell, and run from Γ up to the wave that doubles the primitive cell. A point with * is interpolated, which is least sure for the lowest branches, and can make a real mode imaginary. At ζ = 0 the longitudinal modes have their shift for that direction.", "The vibrations are calculated without spin–orbit coupling, which can shift them with such heavy atoms.", "The remaining notes are on the crystal's structure and ground state.", "r²SCAN+rVV10 puts Cu's and Ag's filled d levels too high, so such a compound's gap is typically 1 to 2 eV too narrow, and can close.", "With spin–orbit coupling a gap in r²SCAN+rVV10 is usually too narrow, so it needn't be nearer the real one than the gap without."], "caution": "Some of these results are doubtful; see the notes after them.", "values": {"has_imaginary_modes": null, "highest_frequency_cm-1": 286, "optical_frequencies_at_gamma_cm-1": [9, 9, 9, 43, 43, 43, 46, 46, 46, 72, 72, 72, 78, 78, 78, 111, 111, 111, 111, 111, 111, 212, 212, 212, 221, 221, 286], "frequencies_at_zone_boundary_cm-1": {"X": [17, 34, 34, 37, 37, 39, 44, 45, 45, 56, 70, 70, 74, 74, 77, 77, 77, 82, 90, 90, 112, 112, 116, 118, 212, 212, 215, 221, 258, 275], "L": [33, 33, 39, 39, 41, 46, 47, 52, 52, 54, 54, 57, 73, 78, 78, 83, 83, 85, 93, 93, 101, 101, 113, 113, 164, 164, 247, 247, 272, 278]}, "dispersion_cm-1": {"(ζ, 0, 0)": {"ζ = 0": [0, 0, 0, 9, 9, 9, 43, 43, 43, 46, 46, 48, 72, 72, 72, 78, 78, 94, 111, 111, 111, 111, 111, 115, 212, 212, 221, 221, 262, 286], "ζ = 1/2": [14, 21, 21, 39, 39, 41, 42, 44, 44, 46, 46, 68, 74, 74, 74, 78, 78, 83, 102, 103, 103, 112, 112, 115, 212, 212, 215, 221, 263, 282], "ζ = 1": [17, 34, 34, 37, 37, 39, 44, 45, 45, 56, 70, 70, 74, 74, 77, 77, 77, 82, 90, 90, 112, 112, 116, 118, 212, 212, 215, 221, 258, 275]}, "(ζ, ζ, 0)": {"ζ = 0": [0, 0, 0, 9, 9, 9, 43, 43, 43, 46, 46, 48, 72, 72, 72, 78, 78, 94, 111, 111, 111, 111, 111, 115, 212, 212, 221, 221, 262, 286], "ζ = 1/2": [29, 33, 36, 38, 43, 44, 45, 46, 47, 49, 55, 68, 69, 76, 79, 83, 83, 85, 87, 101, 104, 105, 111, 115, 164, 213, 217, 247, 269, 278], "ζ = 1": [17, 34, 34, 37, 37, 39, 44, 45, 45, 56, 70, 70, 74, 74, 77, 77, 77, 82, 90, 90, 112, 112, 116, 118, 212, 212, 215, 221, 258, 275]}, "(ζ, ζ, ζ)": {"ζ = 0": [0, 0, 0, 9, 9, 9, 43, 43, 43, 46, 46, 48, 72, 72, 72, 78, 78, 94, 111, 111, 111, 111, 111, 115, 212, 212, 221, 221, 262, 286], "ζ = 1/4*": [21, 21, 29, 30, 30, 38, 42, 43, 43, 53, 53, 53, 67, 73, 73, 81, 81, 93, 103, 103, 107, 107, 112, 114, 188, 188, 237, 237, 265, 284], "ζ = 1/2": [33, 33, 39, 39, 41, 46, 47, 52, 52, 54, 54, 57, 73, 78, 78, 83, 83, 85, 93, 93, 101, 101, 113, 113, 164, 164, 247, 247, 272, 278]}}, "density_of_states": {"bin_width_cm-1": 20, "percent_of_modes": [1, 14, 22, 16, 13, 15, 0, 0, 2, 2, 3, 4, 2, 6, 1]}, "mean_frequency_cm-1": 100, "mean_frequency_by_element_cm-1": {"Cs": 43, "Ag": 84, "Bi": 93, "Cl": 123}, "debye_temperature_of_the_mean_frequency_K": 193, "widest_gap_cm-1": 46, "branch_groups": [{"branches": 24, "range_cm-1": [0, 118], "kinetic_energy_percent": {"Cl": 52, "Cs": 25, "Ag": 12, "Bi": 11}}, {"branches": 4, "range_cm-1": [164, 247], "kinetic_energy_percent": {"Cl": 89, "Bi": 10}}, {"branches": 2, "range_cm-1": [258, 286], "kinetic_energy_percent": {"Cl": 96}}], "zero_point_energy_meV_per_atom": 18.7, "vibrational_free_energy_meV_per_atom": {"50 K": 16, "100 K": 7, "200 K": -27, "298 K": -72, "600 K": -256, "1000 K": -559}, "vibrational_entropy_J_per_K_mol_atoms": {"50 K": 11.9, "100 K": 24.2, "200 K": 39.6, "298 K": 49.1, "600 K": 66.3, "1000 K": 79.0}, "isochoric_heat_capacity_J_per_K_mol_atoms": {"50 K": 14.9, "100 K": 20.4, "200 K": 23.5, "298 K": 24.2, "600 K": 24.8, "1000 K": 24.9}, "isochoric_specific_heat_at_298_K_J_per_g_K": 0.305, "mean_on_site_force_constant_N_per_m": {"Cs": 16, "Ag": 52, "Bi": 146, "Cl": 45}, "rms_displacement_along_one_axis_at_298_K_Å": null, "rms_displacement_along_one_axis_at_0_K_Å": null}, "measured": ["The measured highest Raman-active phonon that isn't an LO mode is 280 cm⁻¹, by Raman spectroscopy, on a single crystal (Choudhary et al., Scientific Reports, 2025).", "A measured frequency includes anharmonicity, which a harmonic one leaves out, and a mode that the measurement doesn't see can lie higher.", "Measured: highest zone-centre phonon 282 cm⁻¹ (powder, Raman).", "Measured: highest zone-centre phonon 280 cm⁻¹ (single crystal, Raman spectroscopy at 532 nm)."], "structure": {"cell": {"a": 10.719}, "sites": [["Cs", "8c", 0.25, 0.25, 0.25], ["Ag", "4a", 0, 0, 0], ["Bi", "4b", 0.5, 0.5, 0.5], ["Cl", "24e", 0.2486, 0, 0]], "relaxed_in": "r²SCAN+rVV10", "starting_structure": "a measured one from the Crystallography Open Database"}, "ground_state": {"method": "r²SCAN+rVV10", "program": "dft", "energy_above_hull_meV_per_atom": 0, "magnetic_order": "none"}, "notes_on_the_results": {"notes": ["The mode of 9 cm⁻¹ at Γ is within the calculation's noise of zero, and so might be imaginary.", "The optical frequencies at Γ are without the shift of the longitudinal modes, which takes none above the highest.", "The zone's boundary is listed only where a wave doubles the cell. The softest mode there has 100% of its kinetic energy on Cl, and moves the atoms mostly across the wavevector. Cl moves furthest.", "A mode at Γ or on the zone's boundary is too soft, beside the calculation's noise, to be sure of its frequency or that it's real, so the displacements are unsettled and may be far off, and the sums at 50 to 200 K are less sure than the rest."]}, "run_times": {"this_property": ["r²SCAN+rVV10 single point, 5 runs (10 atoms, 4×4×4 k-mesh): 13 to 32 s each on 4 vCPUs (AMD EPYC), summing to 2.2 min.", "r²SCAN+rVV10 single point, 20 runs: from 13 s (20 atoms, 32 k-points) to 50 s (40 atoms, 16 k-points) on 16 vCPUs (AMD EPYC), summing to 11 min.", "r²SCAN DFPT permittivity and Born charges with their ground state (10 atoms, 3×3×3 k-mesh, further k-points of its own for the field's response): 25 s on 4 vCPUs (AMD EPYC).", "phonopy, phonon spectrum and thermal properties from given force constants (10 atoms): 2 s on 4 vCPUs (Intel Xeon).", "phonopy, phonon density of states from given force constants (10 atoms): 3 s on 4 vCPUs (Intel Xeon).", "phonopy, phonon dispersion from given force constants (10 atoms): 2 s on 4 vCPUs (Intel Xeon).", "Together these used 3.0 vCPU-hours."]}}